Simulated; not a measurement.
{"formula": "SiSe2", "space_group": "I4/mcm", "property": "point defect", "of": {"defect": "As on Se's site"}, "method": {"name": "HSE06 supercell at one k-point, with the atoms held where r²SCAN+rVV10 left them after a search in PBEsol, and corrected for its size", "program": "VASP 6.6.1, with our DFT code for the band gap and the permittivities, and pydefect 0.10.1 for the correction"}, "notes": ["Charges from +1 to −1 were calculated, in a supercell of 48 atoms whose images lie 11.8 Å apart. There, at one mean-value k-point, away from Γ, VASP relaxed ten defect structures with PBEsol, and then, with r²SCAN+rVV10, the best at each charge that the defect held. A relaxation stops, often at its first step in the second functional, once it is predicted to gain under 4 meV more in the first or 8 meV in the second, and that gain is counted. One that runs out of steps may have up to 50 meV left. The size correction (after Kumagai and Oba) uses a static permittivity of 4.2 to 9.0 by axis.", "Only the nearest neighbours are listed, so longer bonds may be left out.", "The remaining notes are on the crystal's structure and ground state.", "The gap in r²SCAN+rVV10 is typically 20 to 30% too narrow, by our tests."], "caution": "Some of these results are doubtful; see the notes after them.", "structure": {"cell": {"a": 7.822, "c": 5.91}, "sites": [["Si", "4b", 0, 0.5, 0.25], ["Se", "8h", 0.1573, 0.6573, 0]], "relaxed_in": "r²SCAN+rVV10", "starting_structure": "a calculated one from the Materials Project"}, "values": {"host_band_gap_eV": 2.5, "stable_charges": [0, -1], "transition_levels": [{"charges": "0/-1", "above_valence_band_eV": 1.64, "below_conduction_band_eV": 0.86}]}, "ground_state": {"method": "r²SCAN+rVV10", "program": "our DFT code", "energy_above_hull_meV_per_atom": 30, "magnetic_order": "none"}, "notes_on_the_results": {"notes": ["VASP then ran HSE06 on three of the defect's structures and on the perfect cell, with the atoms held. Those are the states that were stable in r²SCAN or might become so, and the hybrid hasn't tested any other charge. The valence-band top is the perfect cell's highest level, moved by r²SCAN's step from its k-point to the true top, and the gap of 2.5 eV is HSE06's by our DFT code.", "As the Fermi level rises through the gap, the defect's charge goes from 0 to −1. (0/−1) lies 1.64 eV above the valence-band top and 0.86 eV below the conduction-band bottom. No positive state was found to be stable in the gap (though the crossing (+1/0) lies only 0.36 eV inside the valence band).", "Counting from the valence-band top, the study from r²SCAN+rVV10's energies, in the same gap, has (0/−1) at 1.56 eV.", "At a charge of −1, it has 2 Si at 2.29 Å, where Se had 2 Si at 2.28 Å, and lies 0.4 Å off the site. At a charge of 0, with one unpaired electron and 72% of the atoms' spin on one As, it has 2 Si at 2.35 Å, where Se had 2 Si at 2.28 Å.", "HSE06 often makes so wide a gap too narrow, by a few tenths of an eV or, in the widest, by over 2 eV, so levels may lie further from one edge or both than is given, and one just inside the true gap may be missed.", "The remaining notes are on the crystal's structure and ground state.", "The crystal lies 30 meV per atom above another structure of this formula, one built by analogy with a form of SiS₂, in space group P2_1/c, whose strongest bonds, judged by their lengths, form layers."], "on_the_method": {"known_error": "Only two deep acceptors' levels were checked, which were 0.06 and 0.13 eV deeper than measured."}}, "run_times": {"this_property": ["Our DFT code, r²SCAN single point, 2 runs (6 atoms): 5 s (45 k-points) and 7 s (256 k-points) on 4 vCPUs (AMD EPYC).", "Our DFT code, r²SCAN single point with band energies, 3 runs (6 atoms, 45 k-points): from 5 s (bands at 25 k-points) to 10 s (bands at 60 k-points) on 4 vCPUs (AMD EPYC), summing to 22 s.", "Our DFT code, HSE06 single point with band energies (6 atoms, 45 k-points, bands at 3 k-points): 19 s on 16 vCPUs (Intel Xeon).", "Our DFT code, r²SCAN single point with band energies (6 atoms, 5×5×5 k-mesh, bands at 4 k-points): 5 s on 4 vCPUs (Intel Xeon).", "Our DFT code, r²SCAN DFPT Γ-point phonons, permittivity and Born charges with their ground state (6 atoms, 96 k-points, further k-points of its own for the field's response): 21 s on 16 vCPUs (Intel Xeon).", "pydefect, finite-size charge corrections, 10 runs: 2 to 3 s each on 4 vCPUs, summing to 27 s.", "Its runs, timed or not, include those on the perfect crystal, and the semilocal search for the defect's structures."]}}